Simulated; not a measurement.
{"formula": "Cs3K(TeO3)2", "space_group": "P-3m1", "property": "orbital make-up of the electronic states", "method": {"name": "r²SCAN+rVV10, with Löwdin's projections of the states", "program": "our DFT code", "known_error": "In our tests on 61 crystals, our DFT code and VASP agreed within 0.05 eV on a centre and 1 point on a share nine times in ten, but another choice of orbitals often changes a share by 10 to 60% of itself, and typically moves a centre by 0.1 eV, or by 0.3 for an early metal's d and 0.7 for a metal's p."}, "notes": ["Our DFT code projects the states on free atoms' orbitals, made orthogonal by Löwdin's method, and our own script averages over energy, so counts and shares are approximate.", "A shell's centre is the mean energy of the middle 80% of its filled states, over all its element's atoms, and its marks are the means around their 10% and 90% points. Its count includes its share of the bonds, so a formally empty shell has one too.", "What a shell has below the lowest energy that is counted, as in the 2s bands of N, O and F, is left out, so its count can be short.", "Energies are from the valence-band top, and states are counted down to −12 eV, or −17 for Cs 5p, K 3p and Te 5s. A shell may have gaps between its marks, so its centre is a mean and needn't be a level. Weight in a distant band can pull a mark far out, and the centre too.", "The shares of the highest filled and the lowest empty state are means over any states that are degenerate with them. Those within 0.3 eV can differ, since a flatter band nearby can outweigh that state.", "The rest of the states lies in shells that aren't named, such as most elements' outer s, or in no orbital, as between the atoms. At the lowest empty state it is so large that the named shells are a poor description. Most metals' empty p shells aren't projected on, so their neighbours' counts and shares take in part of that weight.", "The empty d shell of Cs isn't projected on, so the other atoms' shares take in part of that weight.", "These states are calculated without spin–orbit coupling, which would split Cs 5p and Te 5p.", "The remaining notes are on the crystal's structure and ground state.", "The gap in r²SCAN+rVV10 is typically 20 to 30% too narrow, by our tests."], "structure": {"cell": {"a": 6.52, "c": 7.823}, "sites": [["Cs", "1a", 0, 0, 0], ["Cs", "2d", "1/3", "2/3", 0.3565], ["K", "1b", 0, 0, 0.5], ["Te", "2d", "1/3", "2/3", 0.8233], ["O", "6i", 0.1869, 0.8131, 0.7155]], "relaxed_in": "r²SCAN+rVV10", "starting_structure": "a calculated one, made by putting other elements into a structure from the Materials Project or the Crystallography Open Database and relaxing it with the learned potential PET-OMat"}, "values": {"filled_shells": {"Cs 5p": {"electrons_per_atom": 5.9, "centre_eV": -6.57, "lower_mark_eV": -6.8, "upper_mark_eV": -5.9}, "K 3p": {"electrons_per_atom": 6.0, "centre_eV": -11.27, "lower_mark_eV": -11.3, "upper_mark_eV": -11.2}, "Te 5s": {"electrons_per_atom": 1.2, "centre_eV": -7.97, "lower_mark_eV": -8.6, "upper_mark_eV": -1.5}, "Te 5p": {"electrons_per_atom": 2.1, "centre_eV": -3.39, "lower_mark_eV": -5.3, "upper_mark_eV": -1.6}, "O 2p": {"electrons_per_atom": 5.1, "centre_eV": -1.46, "lower_mark_eV": -4.3, "upper_mark_eV": -0.3}}, "shares_within_0.3_eV_of_the_valence_band_top_percent": {"O 2p": 76, "Te 5p": 8, "Te 5s": 7, "the rest": 9}, "shares_within_0.3_eV_of_the_conduction_band_bottom_percent": {"Te 5p": 39, "O 2p": 23, "the rest": 37}, "shares_of_the_highest_filled_state_percent": {"O 2p": 77, "Te 5p": 8, "Te 5s": 7, "the rest": 8}, "shares_of_the_lowest_empty_state_percent": {"Te 5p": 34, "O 2p": 22, "the rest": 44}}, "ground_state": {"method": "r²SCAN+rVV10", "program": "our DFT code", "energy_above_hull_meV_per_atom": 0, "magnetic_order": "none"}, "notes_on_the_results": {"notes": ["The highest energy at which Cs 5p holds most of the states is −6.24 eV, and the next band begins 2.35 eV above that. The highest energy at which K 3p holds most of the states is −11.19 eV, and the next band begins 2.50 eV above that.", "The remaining notes are on the crystal's structure and ground state.", "The crystal's relaxation began in space group C2/m with 12 atoms in the primitive cell, and ended within 0.03 Å of the higher symmetry of space group P-3m1."]}, "run_times": {"this_property": ["Our DFT code, r²SCAN+rVV10 single point with density of states (12 atoms, 100 k-points, 700-point k-mesh for the density of states): 29 s on 16 vCPUs (AMD EPYC)."]}}